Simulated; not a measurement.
{"step": "Al(CH3)2Cl* → Al(CH3)Cl* + CH3*", "covered_by": "Rh*, 16 in the cell, or 15.8 a nm²", "face": "RhAl(110)", "about": "Part of a network of reactions for the thermal atomic layer deposition of RhAl on itself. The slab was cut from the crystal at rev-vdW-DF2's lattice (a = 2.990 Å), and is 6.4 Å thick, with its lowest 50% of atoms held and Al and Rh outermost. In rev-vdW-DF2 it had the lowest surface energy of 8 endings of 5 low-index faces that aren't polar, each in its smallest cell, at chemical potentials midway between those of the film's equilibria with its two neighbouring solids. In rev-vdW-DF2's tests of this slab with Cl, CO and an adatom, a finer k-mesh than the energies' moved an energy of adsorption by up to 0.04 eV (2.3%), a wider cell (where the site was the same) by 0.009 eV (0.5%), and more held layers by 0.06 eV (3.7%), where the percentages are of those energies' mean size.", "method": "Plane-wave PAW DFT in our DFT code. rev-vdW-DF2 made the structures and vibrations, from starts that learned potentials proposed, and r²SCAN+rVV10, optB88-vdW and RPBE are single points on those structures. optB88-vdW is close kin to rev-vdW-DF2, so their agreement shows little. RPBE has no dispersion, so it binds large fragments too weakly, to the slab and to each other. A star marks what is adsorbed. Energies are electronic, with no zero-point energy unless they say so. PET-MAD ran with D3 dispersion. The slab is Al32Rh32, with its lowest 32 atoms held, in a cell of 1.01 nm² by 25 Å, with a dipole correction. Its k-mesh is 2×2 shifted for structures and 3×3 for energies, which are extrapolated from a Gaussian smearing of 0.2 eV. Each energy had a search for lower electronic states. rev-vdW-DF2's also tested for a magnet, and the other methods have spin only where it found one. In a bond or a structure the slab's atoms are marked (s) and the layer's (l), and z is from the slab's highest atom under the layer alone. Atoms count as bonded within 1.22 times the sum of their covalent radii plus 0.1 Å, and hollows of different stacking aren't told apart. Wavenumbers are with the slab held still, so by the reduced mass the stretch of a bond to one of its atoms is too low, by up to about half where that atom is much the lighter. The layer is held still too, so the stretch of a heavy atom's bond to one of its light atoms can be several times too low. The layer serves as the surface. Its atoms stay near their places in the lowest arrangement found in which all touch the slab, and none of the slab's moves by over about 1.8 Å. Each energy is taken against that layer alone. Whatever the equation names is added to the whole layer. Whether such a layer would form, or last at a process's temperature, isn't tested here. Each reactant and product is at its lowest found, in a cell of its own with the whole layer.", "the_layer_alone_in_rev-vdW-DF2": {"copies_by_their_bonds": {"Rh to 1 Al and 2 Rh": 6, "Rh to 2 Al and 1 Rh": 6, "Rh to 2 Al and 2 Rh": 4}, "contacts_of_bonding_length_between_copies": {"Rh–Rh": 44}}, "search": "The learned potential PET-MAD began 18 scans and 40 guesses with the bonds half made, and refined the lowest. DFT tried 4 of its lowest paths, and a lower one may exist. Moves between sites are taken to be faster than the step.", "known_errors": ["Against 15 barriers of small molecules on Ru, Rh, Ir and NiAl, derived from measurements (three are those of functionals that match molecular beams, one of them RPBE), the mean absolute error was 0.41 eV (46% of the mean size) in rev-vdW-DF2, 0.50 (55%) in r²SCAN+rVV10, 0.35 (39%) in optB88-vdW and 0.16 (18%) in RPBE. On average rev-vdW-DF2 put the 7 from the gas 0.56 eV (77%) too low, the 5 splittings on the surface 0.29 eV (31%) too low and the 3 recombinations 0.28 eV (22%) too high. In rev-vdW-DF2, 29 differences between them of over 0.2 eV (0.87 on average) were 58% off, and 86% had the right sign. So rev-vdW-DF2 missed our pass mark (0.2 eV and 25%, with differences under 50% off and 85% right in sign). RPBE met it. Trends between faces are barely tested. No measured case had a halogen, a precursor or a large ligand, or was on Mo or a silicide.", "In all 26 whole reactions that were checked against tabulated enthalpies (of metal halides, carbonyls and RuO₄), all four methods put the way from the gaseous precursor to the film too far uphill, by a mean 1.6 to 1.9 eV a molecule (47% to 57% of the mean size). Their spread doesn't show this error, and how it's shared among the steps is unknown.", "That check is of clean faces. Among spectators only two values were checked, water's binding among O on Ru and CO's barrier to burning among O on Rh (with 0.44 of a layer, against the measured 0.5), and the mean absolute error was 0.18 eV (20% of the mean size) in rev-vdW-DF2, 0.33 (37%) in r²SCAN+rVV10, 0.18 (21%) in optB88-vdW and 0.27 (30%) in RPBE. These are too few for a pass.", "A lower arrangement may exist. A fragment that is no step's reactant has seldom had such a start.", "Of 161 random states and tops on covered faces, a search twice as long from another seed found one lower by over 0.1 eV for 29 (18%), by 1.12 eV at most, and only a higher one for 25. It found one for 1 of the 2 that had none.", "In 14 random cases with no spin in the narrower cells, VASP's r²SCAN+rVV10 gave the saddles' heights over their two ends within 0.008 eV of this program's on average (1.0% of their mean size), and 0.04 eV at worst."], "outcome": "On the lowest proposed path DFT found no saddle, and its start relaxed straight to the products. The top is no stationary point: DFT relaxed it with its reacting coordinates held where PET-MAD's path was highest, and with springs on any other bond within the adsorbate that was about to part.", "top_above_the_reactants_eV": {"covered": {"rev-vdW-DF2": -0.07, "r²SCAN+rVV10": -0.03, "optB88-vdW": -0.07, "RPBE": -0.11, "range": "0.08 eV, of values near zero (0.04 eV without RPBE)"}, "clean": {"rev-vdW-DF2": 0.0, "r²SCAN+rVV10": 0.02, "optB88-vdW": 0.01, "RPBE": 0.02}}, "top_above_the_free_molecule_eV": {"covered": {"rev-vdW-DF2": -2.49, "r²SCAN+rVV10": -2.87, "optB88-vdW": -2.44, "RPBE": -1.18, "range": "1.69 eV, 75% of their mean size (0.43 eV without RPBE)", "signs": "agree"}, "clean": {"rev-vdW-DF2": -1.62, "r²SCAN+rVV10": -1.84, "optB88-vdW": -1.56, "RPBE": -0.54}}, "rates": {"about": "By transition-state theory, at kT/h over the highest in free energy of the top and the two sides, with no tunnelling, diffusion or count of equivalent paths. Where two fragments meet, a constant is per site, and is to be multiplied by both coverages. The adsorbate's atoms vibrate harmonically on a rigid slab, with imaginary modes and those under 50 cm⁻¹ raised to that, which understates the entropy of what is loosely bound. They leave out the layer's own vibrations and the entropy of its arrangements. The products apart have no energy here, so no rise to them is counted.", "°C": [200, 300, 400], "forward": {"rev-vdW-DF2_zero_point_change_to_the_top_eV": -0.01, "rev-vdW-DF2_prefactor_over_the_top_at_300_°C_per_s": "1.5e+12", "log10_rate_constant_per_s": {"rev-vdW-DF2": [13.0, 12.9, 12.8], "r²SCAN+rVV10": [12.7, 12.6, 12.5], "optB88-vdW": [13.0, 12.9, 12.8], "RPBE": [13.0, 13.1, 13.1], "range": [0.3, 0.5, 0.6], "range_without_RPBE": [0.3, 0.3, 0.3]}}, "from_the_gas": {"about": "Of an ideal gas that is trapped at every collision, and then either leaves or takes this step, on 15 sites a nm².", "collisions_per_site_and_s_at_10_Pa": [8400.0, 7600.0, 7000.0], "log10_chance_per_collision": {"rev-vdW-DF2": [0.0, 0.0, 0.0], "r²SCAN+rVV10": [0.0, 0.0, 0.0], "optB88-vdW": [0.0, 0.0, 0.0], "RPBE": [0.0, 0.0, 0.0], "range": [0.0, 0.0, 0.0], "range_without_RPBE": [0.0, 0.0, 0.0]}}}, "in_rev-vdW-DF2": {"apart": {"Al(CH3)2Cl*": "Al to 3 Rh; C to 1 Rh; Cl to 2 Rh", "CH3*": "C to 3 Rh; H to 1 Rh"}, "along_the_path": {"top": {"eV_against_the_top_on_the_structures_mesh": 0.0, "parting_Al1–C6_Å": 2.8, "bonded": "Al to 4 Rh; C to 1 Rh; Cl to 1 Rh"}, "after": {"eV_against_the_top_on_the_structures_mesh": -0.11, "parting_Al1–C6_Å": 3.27, "bonded": "Al to 4 Rh; C to 2 Rh; H to 1 Rh; Cl to 1 Rh"}}, "at_the_top": {"bonds_to_the_slab_Å": {"Al1–Rh(l)": [2.56, 2.58, 2.65, 2.67], "C6–Rh(l)": [2.07], "Cl10–Rh(l)": [2.48]}, "own_bonds_Å": {"Al1–C2": 1.96, "Al1–Cl10": 2.31}, "bader_charge_e": 0.58, "bader_charges_e": {"Al1": 2.06, "C2": -0.7, "C6": -0.21, "Cl10": -0.66}, "work_function_eV": {"the_layer_alone": 5.35, "with_it": 5.18}, "wavenumbers_cm-1": "34i 58 71 89 105 107 122 145 166 206 228 317 454 609 631 654 670 697 1152 1188 1333 1374 1385 1396 2674 2924 2933 2997 3014 3018", "structure_Å": "Al1 0.00 0.00 3.89; C2 1.09 -0.56 5.43; H3 0.48 -0.66 6.33; H4 1.86 0.20 5.61; H5 1.60 -1.52 5.23; C6 -1.86 -2.08 4.16; H7 -2.43 -1.33 4.73; H8 -0.96 -2.39 4.70; H9 -2.51 -3.00 4.11; Cl10 -1.50 1.59 4.63; Rh(l) -1.46 -1.33 2.27; Rh(l) 1.29 1.44 2.08; Rh(l) -1.36 1.36 2.16; Rh(l) 1.14 -1.23 1.81"}}, "notes": ["Where a top lies below the reactants or the products, the barrier is only the rise to the higher of those."], "doubts": ["Some of these results are doubtful; see the notes after them."], "notes_on_the_results": {"doubts": ["In rev-vdW-DF2 3 of 5 starts of Al(CH3)2Cl* didn't stay as they were. The lowest of those became Al(CH3)Cl* + CH3*, 0.20 eV below the given state, which may be short-lived.", "On PET-MAD 33 of 112 starts of Al(CH3)2Cl* broke up, so it may split as it lands. Its state is only the lowest that stayed whole.", "Another path has a saddle in rev-vdW-DF2, at +0.15 eV from this top."]}, "run_times": ["a search for a fragment's layers with the learned potential PET-MAD (88 atoms): 1,387 s on 16 vCPUs (AMD EPYC).", "anneals by molecular dynamics, and relaxations with a learned potential, and not DFT (80 atoms): 131 s on one shared H100.", "relaxations with a learned potential, and not DFT (80 atoms): 2 s on one shared H100.", "rev-vdW-DF2 relaxation of a slab in our DFT code, 5 runs (80 atoms): 70 to 222 s each on 16 vCPUs (AMD EPYC).", "rev-vdW-DF2 single point on a slab in our DFT code, with a search for lower electronic states, 4 runs (80 to 90 atoms): 24 to 343 s each on 16 vCPUs (AMD EPYC, Intel Xeon).", "a search for a fragment's poses with the learned potential PET-MAD (90 atoms): 1,042 s on 16 vCPUs (Intel Xeon).", "a search for a step's saddles with the learned potential PET-MAD (90 atoms): 569 s on 16 vCPUs (Intel Xeon).", "rev-vdW-DF2 search for a saddle and its ends in our DFT code, with the learned potential PET-MAD choosing the steps (90 atoms): 784 s on 16 vCPUs (AMD EPYC).", "r²SCAN+rVV10 single point on a slab in our DFT code, with a search for lower electronic states, 2 runs (80 to 90 atoms): 124 to 161 s each on 16 vCPUs (AMD EPYC, Intel Xeon).", "optB88-vdW single point on a slab in our DFT code, with a search for lower electronic states, 2 runs (80 to 90 atoms): 48 to 89 s each on 16 vCPUs (Intel Xeon).", "RPBE single point on a slab in our DFT code, with a search for lower electronic states, 2 runs (80 to 90 atoms): 63 to 102 s each on 16 vCPUs (AMD EPYC, Intel Xeon).", "rev-vdW-DF2 force constants of an adsorbate by finite differences in our DFT code, 2 runs (90 atoms): 480 to 614 s each on 16 vCPUs (AMD EPYC, Intel Xeon)."]}